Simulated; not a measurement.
{"material": "amorphous Zr₈₁Ta₁₉ oxide", "family": "optical oxide films and glasses", "design": {"base": "Zr", "second": "Ta", "second_percent": 19, "third": null, "third_percent": 0, "fourth": null, "fourth_percent": 0}, "nominal_atomic_percent": {"O": 67.69, "Ta": 6.14, "Zr": 26.17}, "method": "One cell of this glass, which learned potentials quenched from the melt and DFT then relaxed. One cell's values scatter about the glass's. Springs kept the hot anions from pairing. So fast a quench leaves more disorder than a real glass has, and the composition may really crystallise or unmix. VASP then calculated the cells in r²SCAN+rVV10 at one k-point, without spin. A cell counts as relaxed if no force is over 0.15 eV/Å. A learned potential proposes how the ions follow a strain or a field, and directions in which it slides are pinned. That can leave one cell's modulus a fifth too high. The moduli are Voigt's averages, an upper bound. Neighbours are counted within 1.32 times the cation's usual distance to its three nearest anions, and their means are over the cations. The mean bond length averages each kind of bond's median. The formation energy is from the elements' crystals and molecules, whose runs had their own cutoff and k-meshes, with no correction. The electrons' responses are plain r²SCAN's. The spectrum is of independent electrons on a finer mesh, with the empty bands raised by HSE06's shift. Tauc's line is fitted where α is 30,000 to 200,000 per cm, and no gap is given where it ends well below the cells' lowest transitions. The index is at 633 nm, from ε∞ in a finite field, with that spectrum's dispersion.", "check_against_measurements": {"summary": "Against measurements on dense films and bulk glasses of oxides and oxynitrides, this method's mean error, and its root-mean-square error in a change, were: density 1% low and 5% (45 cases); Young's modulus 18% low and 21% (29 cases); index 1% high and 3% (34 cases); dielectric constant κ 3% low and 37% (76 cases); Tauc gap 13% low and 23% (31 cases, and 1 with no value). Over amorphous materials of all sorts, they were 1% high and 2% for 50 bond lengths, and 1% high and 13% for 53 coordination numbers. No formation energy or thermal conductivity was compared.", "properties": {"density": {"bar": "met", "least_change_taken_as_resolved": "12%"}, "Young's modulus": {"bar": "missed, with an error in a change of 21% (23% among films), against a bar of 11% and 64% for predicting no change", "least_change_taken_as_resolved": "26%"}, "refractive index": {"bar": "missed, with an error in a change of 4.1% among films, against a bar of 3.5% and 19% for predicting no change", "least_change_taken_as_resolved": "7%"}, "dielectric constant κ": {"bar": "missed, with an error in a change of 37% (45% among films), against a bar of 15% and 90% for predicting no change", "least_change_taken_as_resolved": "57%"}, "Tauc gap": {"bar": "missed, with an error in a change of 23%, against a bar of 9% and 39% for predicting no change", "least_change_taken_as_resolved": "26%"}, "mean bond length": {"bar": "missed, with an error in a change of 2.7% among films, against a bar of 2% and 22% for predicting no change", "least_change_taken_as_resolved": "4%"}, "mean coordination number": {"bar": "missed, with an error in a change of 13% (15% among films), against a bar of 10% and 69% for predicting no change", "least_change_taken_as_resolved": "17%"}}}, "known_limit": "In the comparison with measurements, five of nine films with much La or Zr had a calculated κ of 1.6 to 1.8 times the measured one, though two of LaLuO₃ had a third too little. So a rise in κ that comes from adding either may not be real.", "atoms_in_the_cell": {"O": 67, "Ta": 6, "Zr": 26}, "density_g_per_cm3": 6.282, "youngs_modulus_gpa": 135.446, "mean_coordination": 6.656, "mean_bond_length_angstrom": 2.126, "formation_energy_ev_per_atom": -3.535, "static_dielectric_constant": 22.779, "refractive_index": 2.226, "tauc_gap_ev": 4.764, "bulk_modulus_gpa": 131.294, "shear_modulus_gpa": 50.994, "electronic_dielectric_constant": 4.771, "hse06_gap_between_levels_at_gamma_ev": 4.767, "failures": [], "structure_from_the_learned_potential": {"cubic_cell_side_angstrom": 10.648, "positions_angstrom": {"O": [[1.25, 6.485, 9.075], [2.947, 0.682, 8.763], [4.002, 4.405, 4.843], [3.674, 1.287, 4.032], [6.61, 5.567, 10.523], [3.356, 8.372, 7.802], [3.468, 8.171, 2.631], [6.693, 3.12, 5.899], [7.268, 8.486, 0.533], [5.473, 9.293, 3.239], [1.958, 9.305, 0.556], [6.572, 6.22, 7.623], [10.358, 7.659, 7.118], [9.077, 0.497, 4.645], [8.371, 4.48, 1.498], [0.803, 1.882, 5.503], [1.85, 6.266, 3.33], [2.173, 10.349, 3.011], [4.6, 8.445, 10.609], [1.733, 6.157, 6.512], [2.743, 3.681, 10.058], [9.887, 9.263, 0.088], [6.858, 6.659, 2.466], [3.669, 7.405, 5.17], [6.194, 3.349, 3.339], [8.923, 6.141, 8.557], [7.783, 3.658, 8.912], [9.373, 5.572, 5.495], [1.1, 9.107, 8.803], [5.789, 3.007, 0.741], [5.106, 3.192, 8.705], [7.98, 9.185, 3.022], [4.361, 1.037, 1.412], [1.172, 4.431, 4.743], [5.069, 9.475, 5.772], [0.671, 1.723, 2.771], [0.332, 1.069, 8.353], [1.854, 6.85, 0.852], [10.083, 7.186, 2.679], [2.108, 1.381, 0.487], [9.301, 6.792, 0.294], [5.546, 0.685, 9.087], [2.474, 2.987, 7.246], [9.46, 3.531, 3.926], [10.434, 9.62, 2.485], [7.18, 0.409, 6.375], [8.156, 0.91, 8.721], [0.225, 3.957, 7.932], [6.685, 7.494, 5.42], [4.845, 1.518, 6.651], [2.756, 10.455, 6.237], [9.966, 3.953, 10.36], [4.079, 5.599, 7.338], [6.924, 0.373, 0.671], [4.491, 5.79, 1.724], [1.427, 8.698, 4.583], [8.612, 8.893, 5.812], [10.021, 1.481, 0.085], [8.187, 1.922, 2.356], [3.072, 3.395, 2.28], [6.335, 0.986, 3.897], [0.604, 4.406, 1.855], [8.595, 9.022, 8.452], [0.328, 10.208, 6.302], [3.697, 5.916, 9.791], [5.876, 8.89, 8.149], [9.044, 2.329, 6.698]], "Ta": [[1.754, 1.288, 7.024], [2.605, 1.588, 2.378], [6.278, 1.547, 1.885], [2.708, 5.721, 4.948], [8.501, 5.203, 10.228], [8.945, 8.442, 1.673]], "Zr": [[4.908, 2.62, 4.921], [10.153, 7.723, 9.214], [2.701, 5.029, 1.054], [7.025, 9.79, 9.63], [1.48, 8.425, 6.671], [3.674, 9.464, 4.201], [10.504, 5.354, 3.4], [2.27, 4.933, 8.295], [5.139, 7.432, 6.723], [9.049, 10.518, 6.99], [6.661, 2.099, 7.698], [5.437, 5.126, 8.883], [0.808, 0.012, 10.248], [8.408, 6.969, 6.584], [1.469, 8.248, 2.35], [3.969, 1.952, 10.116], [7.989, 2.201, 4.51], [6.327, 4.838, 1.947], [9.871, 2.831, 1.626], [6.971, 9.593, 4.741], [0.343, 0.008, 4.184], [2.799, 7.923, 9.893], [4.465, 10.345, 7.588], [5.371, 7.875, 1.746], [9.59, 2.561, 8.939], [10.394, 3.782, 6.02]]}}, "structure_relaxed_by_dft": {"cubic_cell_side_angstrom": 10.619, "positions_angstrom": {"O": [[1.233, 6.484, 9.041], [2.942, 0.782, 8.626], [4.132, 4.455, 4.771], [3.687, 1.261, 4.018], [6.555, 5.561, 10.489], [3.367, 8.349, 7.807], [3.47, 8.156, 2.653], [6.692, 3.124, 5.921], [7.221, 8.449, 0.526], [5.474, 9.334, 3.214], [1.914, 9.273, 0.571], [6.544, 6.185, 7.577], [10.336, 7.631, 7.088], [8.999, 0.467, 4.666], [8.311, 4.488, 1.498], [0.84, 1.754, 5.365], [1.851, 6.284, 3.374], [2.154, 10.311, 3.022], [4.565, 8.462, 10.588], [1.653, 6.053, 6.475], [2.69, 3.651, 10.025], [9.777, 9.268, 0.051], [6.85, 6.664, 2.453], [3.545, 7.463, 5.236], [6.242, 3.345, 3.351], [8.863, 6.148, 8.529], [7.728, 3.66, 8.889], [9.484, 5.522, 5.466], [1.111, 9.093, 8.775], [5.764, 2.988, 0.767], [5.042, 3.193, 8.694], [7.962, 9.163, 3.011], [4.369, 1.014, 1.424], [1.328, 4.328, 4.634], [5.097, 9.454, 5.755], [0.667, 1.688, 2.703], [0.298, 1.048, 8.337], [1.842, 6.825, 0.865], [10.053, 7.158, 2.675], [2.136, 1.324, 0.464], [9.278, 6.784, 0.287], [5.512, 0.684, 9.096], [2.162, 3.017, 7.056], [9.53, 3.498, 3.922], [10.395, 9.602, 2.407], [7.13, 0.418, 6.422], [8.125, 0.941, 8.713], [0.142, 4.033, 7.979], [6.677, 7.463, 5.374], [4.787, 1.548, 6.638], [2.771, 10.33, 6.187], [9.908, 3.959, 10.354], [4.018, 5.582, 7.272], [6.936, 0.368, 0.691], [4.461, 5.794, 1.722], [1.306, 8.675, 4.558], [8.607, 8.861, 5.808], [9.991, 1.499, 0.091], [8.189, 1.917, 2.383], [3.085, 3.365, 2.266], [6.344, 1.02, 3.941], [0.618, 4.417, 1.857], [8.573, 9.018, 8.417], [0.361, 10.192, 6.33], [3.668, 5.889, 9.752], [5.876, 8.862, 8.127], [9.114, 2.325, 6.651]], "Ta": [[1.715, 1.144, 6.99], [2.597, 1.557, 2.366], [6.293, 1.534, 1.921], [2.753, 5.678, 4.962], [8.448, 5.202, 10.203], [8.916, 8.402, 1.661]], "Zr": [[4.919, 2.608, 4.897], [10.106, 7.718, 9.167], [2.666, 4.999, 1.061], [7.016, 9.769, 9.62], [1.511, 8.341, 6.624], [3.683, 9.475, 4.189], [10.512, 5.356, 3.461], [2.206, 4.914, 8.285], [5.148, 7.423, 6.696], [9.019, 10.509, 6.993], [6.617, 2.107, 7.715], [5.391, 5.13, 8.845], [0.741, 0.001, 10.249], [8.427, 6.895, 6.519], [1.462, 8.219, 2.367], [3.977, 1.948, 10.117], [8.022, 2.259, 4.547], [6.281, 4.841, 1.959], [9.848, 2.857, 1.632], [6.989, 9.598, 4.73], [0.294, 10.602, 4.155], [2.779, 7.911, 9.878], [4.479, 10.31, 7.553], [5.36, 7.883, 1.743], [9.553, 2.58, 8.91], [0.027, 3.658, 6.025]]}}, "run_times": ["melt and quench on the learned potential PET-MAD-S 1.6 (with VASP's single points, to correct its pressure), 6 runs (99 atoms): 3,419 to 7,706 s each on 4 vCPUs (AMD EPYC, Intel Xeon).", "r²SCAN+rVV10 relaxation in VASP, 6 runs (99 atoms): 344 to 1,109 s each on 16 vCPUs (AMD EPYC, Intel Xeon).", "r²SCAN response to a field in VASP, 4 runs (99 atoms): 1,008 to 2,442 s each on 16 vCPUs (AMD EPYC, Intel Xeon).", "r²SCAN+rVV10 force constants in VASP, 4 runs (99 atoms): 473 to 808 s each on 16 vCPUs (AMD EPYC, Intel Xeon).", "r²SCAN+rVV10 elastic constants in VASP, 6 runs (99 atoms): 885 to 1,201 s each on 16 vCPUs (AMD EPYC, Intel Xeon).", "HSE06 levels in VASP, 4 runs (99 atoms): 168 to 422 s each on 16 vCPUs (AMD EPYC, Intel Xeon).", "r²SCAN optical spectrum in VASP, 4 runs (99 atoms): 597 to 1,136 s each on 16 vCPUs (AMD EPYC, Intel Xeon)."]}